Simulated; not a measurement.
{"formula": "MnWO4", "space_group": "I-4m2", "property": "orbital make-up of the electronic states", "method": {"name": "r²SCAN+U (U = 1.7 eV on Mn and 3 eV on W), with Löwdin's projections of the states", "program": "our DFT code", "known_error": "In our tests on eleven compounds of Cr to Ni, VASP's U, which acts on other orbitals than our DFT code's, gave the d states 1 to 9 points more of the valence edge, in one made the lowest empty state another band's, and moved the d states' centre up by up to 0.4 eV and the anion's p down by up to 0.6 in the five where those were compared, while another choice of orbitals often changes a share by 10 to 60% of itself."}, "notes": ["Our DFT code projects the states on free atoms' orbitals, made orthogonal by Löwdin's method, and our own script averages over energy, so counts and shares are approximate.", "A shell's centre is the mean energy of the middle 80% of its filled states, over all its element's atoms, and its marks are the means around their 10% and 90% points. Its count includes its share of the bonds, so a formally empty shell has one too.", "What a shell has below the lowest energy that is counted, as in the 2s bands of N, O and F, is left out, so its count can be short.", "Energies are from the Fermi level, and states are counted down to −12 eV. A shell may have gaps between its marks, so its centre is a mean and needn't be a level. Weight in a distant band can pull a mark far out, and the centre too.", "The U lowers the filled states of the shell that it acts on and raises the empty ones, so these figures depend on its size.", "Densities of states are of both spins, and are converged to about 5%, except beside narrow peaks and in dips. Those at the Fermi level are averaged over about 0.1 eV, so beside a steep edge they take in its tail.", "The rest of the states lies in shells that aren't named, such as most elements' outer s, or in no orbital, as between the atoms. Most metals' empty p shells aren't projected on, so their neighbours' counts and shares take in part of that weight.", "These states are calculated without spin–orbit coupling, which would split W 5d.", "The remaining notes are on the crystal's structure and ground state.", "r²SCAN+U can choose the wrong magnetic order, or give one to a crystal that really has none."], "caution": "The crystal's structure or ground state is in some doubt; see the notes after the results.", "structure": {"cell": {"a": 3.816, "c": 11.004}, "sites": [["Mn", "2a", 0, 0, 0], ["W", "2c", 0, 0.5, 0.25], ["O", "4e", 0, 0, 0.2393], ["O", "4f", 0, 0.5, 0.0778]], "relaxed_in": "r²SCAN+U (U = 1.7 eV on Mn and 3 eV on W)", "starting_structure": "a calculated one from the Alexandria database"}, "values": {"filled_shells": {"Mn 3d": {"electrons_per_atom": 5.1, "centre_eV": -2.43, "lower_mark_eV": -4.8, "upper_mark_eV": -0.8}, "W 5d": {"electrons_per_atom": 2.9, "centre_eV": -5.75, "lower_mark_eV": -7.8, "upper_mark_eV": -3.1}, "O 2p": {"electrons_per_atom": 5.0, "centre_eV": -3.91, "lower_mark_eV": -6.6, "upper_mark_eV": -1.6}}, "states_at_the_fermi_level_per_eV_per_atom": 0.039, "mean_states_per_eV_per_atom_in_ranges_from_the_fermi_level": {"−1.5 to 0 eV": 0.42, "−0.3 to 0 eV": 0.27, "0 to 0.3 eV": 0.024, "0 to 1.5 eV": 0.037}, "shares_at_the_fermi_level_percent": {"O 2p": 40, "Mn 3d": 39, "W 5d": 18, "the rest": 3}, "states_at_the_fermi_level_per_eV_per_atom_of_its_element": {"Mn 3d": 0.09, "W 5d": 0.042, "O 2p": 0.024}}, "ground_state": {"method": "r²SCAN+U", "program": "our DFT code", "energy_above_hull_meV_per_atom": 123, "magnetic_order": "antiferromagnetic"}, "notes_on_the_results": {"notes": ["Within 1.5 eV of the Fermi level the density of states, per eV and atom and averaged over about 0.1 eV, is highest (1.39) at −1.25 eV. It stays above half of that from −1.73 to −1.12 eV, which reaches beyond those 1.5 eV. Unaveraged, it is under 0.002, as in a gap or a very light band, from about −1.07 to −0.67 eV.", "The remaining notes are on the crystal's structure and ground state.", "The crystal lies 123 meV per atom above another structure of this formula, a measured one (COD 9013908) in space group P2/c.", "The electrons with a U may settle in several states, and this is the lowest that a search found in this cell.", "The crystal comes out as a metal with its U, which suits insulators: a U favours moments, and an order of charges or orbitals that would open a gap can be missed."]}, "run_times": {"this_property": ["Our DFT code, r²SCAN+U single point with density of states (12 atoms, 448 k-points, 2,352-point k-mesh for the density of states, spin-polarised): 2.7 min on 16 vCPUs (Intel Xeon)."]}}